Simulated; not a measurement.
{"formula": "CeGeOSe2", "space_group": "P2_1/m", "property": "electric field gradients and quadrupole couplings", "method": {"name": "r²SCAN", "program": "dft", "known_error": "In our tests on 74 crystals, none a known magnet or with a U, 83 quadrupole couplings lay typically 10% from the measured ones, but small ones can be far off, and in four salts with nearly degenerate d orbitals Fe's Mössbauer splittings were mostly 1.6 to 3 times too large."}, "notes": ["The gradients are for atoms at rest. Vzz is the tensor's principal value of largest size. A coupling is the size of eQVzz/h, for the isotope's tabulated quadrupole moment Q (Stone, IAEA, INDC(NDS)-0833, 2021). A site's number counts its element's sites in the structure's order.", "Spin–orbit coupling is left out, which can move the gradients at and beside Ce. In our tests it moved some heavy elements' by next to nothing, and Bi's in Bi₂Se₃ by over half.", "The gradients are those of the magnetic state, whose order, uneven filling of the orbitals or slight distortion can give a site a gradient or an asymmetry that the structure's symmetry forbids. Where it makes a site's atoms differ, the largest is given. An NQR line leaves out the hyperfine field of that order, which would split it.", "The remaining notes are on the crystal's structure and ground state.", "r²SCAN leaves the 4f electron of trivalent Ce at the Fermi level, which can make an insulator a metal. A partly filled 4f shell has several states in r²SCAN, and a calculation can end in one that is up to 0.1 eV per atom above the lowest."], "caution": "Some of these results are doubtful; see the notes after them.", "structure": {"cell": {"a": 3.95, "b": 3.898, "c": 13.371, "beta": 90.27}, "sites": [["Ce", "2e", 0.2498, 0.25, 0.0951], ["Ge", "2e", 0.2908, 0.25, 0.6068], ["O", "2e", 0.7505, 0.25, 0.0003], ["Se", "2e", 0.2473, 0.25, 0.8002], ["Se", "2e", 0.2751, 0.25, 0.3908]], "relaxed_in": "r²SCAN", "starting_structure": "a calculated one from the Alexandria database"}, "values": {"sites": {"Ce": {"Vzz_1e21_V_per_m2": null}, "Ge": {"Vzz_1e21_V_per_m2": -0.93, "asymmetry": 0.08, "isotope": "73Ge", "quadrupole_coupling_size_MHz": 4.39, "highest_NQR_line_MHz": 0.732}, "O": {"Vzz_1e21_V_per_m2": 0.75, "asymmetry": 0.22, "Vzz_axis": "at 57° to its shortest bond (to Ce)", "isotope": "17O", "quadrupole_coupling_size_MHz": 0.464, "highest_NQR_line_MHz": 0.138}, "Se1": {"Vzz_1e21_V_per_m2": 14.3, "asymmetry": 0.07}, "Se2": {"Vzz_1e21_V_per_m2": -18.6, "asymmetry": 0.15}}}, "ground_state": {"method": "r²SCAN", "program": "dft", "energy_above_hull_meV_per_atom": 29, "magnetic_order": "ferromagnetic", "kind_of_order_is_decided_in_this_method": false}, "notes_on_the_results": {"notes": ["In 10²¹ V/m², Vzz comes out as +7.9 (asymmetry 0.02) at Ce. That isn't given as a value, since the f shell may be partly filled, and this calculation can't be relied on for which of its orbitals are filled.", "By Löwdin's projections, O's p orbital along the axis of Vzz holds 1.61 electrons, and the two across it 1.61 each on average. These counts move charge from anions to cations, so they compare only between sites with like neighbours, and to about 0.03 electron. In our tests an imbalance of under 0.2 electron followed the gradient poorly.", "At Ge, Se1 and Se2, a coarser mesh of k-points may change the gradient by up to a quarter, or by 0.04 × 10²¹ V/m² where it is small.", "The remaining notes are on the crystal's structure and ground state.", "The crystal's relaxation began in space group P4/nmm with 10 atoms in the primitive cell, and didn't keep that symmetry.", "The magnetic order is undecided, since an order that lay near or below parallel spins in rougher runs has no final run on this structure. DFT often gives a metal weak moments that the real one lacks, so this one's may not be real."]}, "run_times": {"this_property": ["r²SCAN single point with electric field gradients, 2 runs (20 atoms, spin-polarised): 13 min (210 k-points) and 27 min (448 k-points) on 32 vCPUs (Intel Xeon).", "r²SCAN single point (20 atoms, 256 k-points, spin-polarised): 15 min on 16 vCPUs (Intel Xeon).", "Together these used 25 vCPU-hours."]}}